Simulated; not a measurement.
{"formula": "Ni2RuZnC", "space_group": "P4/mmm", "property": "plasma frequency and Fermi velocity", "method": {"name": "r²SCAN", "program": "The DFT code and BoltzTraP2 26.3.1", "known_error": "In our tests on 28 metals, its plasma frequencies missed the measured ones by 13% in the median and were mostly too high, most of all in the magnets Fe and FeSn, at 1.7 and 2.6 times the measured."}, "notes": ["BoltzTraP2 interpolated the bands from 2156 irreducible k-points. The sums over the Fermi surface are at 300 K, without spin–orbit coupling. The plasma frequency is Drude's, unscreened. All electrons are taken to have one mean free path λ, which isn't calculated. Correlations that make electrons heavier are left out."], "structure": {"cell": {"a": 3.757, "c": 3.952}, "sites": [["Ni", "2e", 0, 0.5, 0.5], ["Ru", "1a", 0, 0, 0], ["Zn", "1c", 0.5, 0.5, 0], ["C", "1b", 0, 0, 0.5]], "relaxed_in": "r²SCAN", "starting_structure": "a calculated one from the Alexandria database"}, "values": {"plasma_frequency_eV": 1.84, "rms_fermi_velocity_1e5_m_per_s": 3.2, "resistivity_times_mean_free_path_1e-16_ohm_m2": 52.9, "lowest_plasma_frequency_eV": 1.74, "highest_plasma_frequency_eV": 2.03, "resistivity_times_mean_free_path_along_best_axis_1e-16_ohm_m2": 44.3, "resistivity_times_mean_free_path_along_worst_axis_1e-16_ohm_m2": 58.7}, "ground_state": {"method": "r²SCAN", "program": "dft", "energy_above_hull_meV_per_atom": 93, "magnetic_order": "none"}, "notes_on_the_results": {"notes": ["The plasma frequency is 1.74 eV in the ab plane and 2.03 along c, with a root mean square of 1.84. On their own k-mesh, these sums have 0.14 states per eV and atom at the Fermi level.", "The resistivity times λ is 58.7 × 10⁻¹⁶ Ω m² in the ab plane and 44.3 along c, with a harmonic mean of 52.9."]}, "run_times": {"this_property": ["r²SCAN single point with band energies, 5 runs (5 atoms, 768 k-points): from 12 s (bands at 135 k-points) to 19 s (bands at 320 k-points) on 4 vCPUs (Intel Xeon), summing to 78 s.", "r²SCAN single point with band energies, 2 runs (5 atoms, 768 k-points): 7 s (bands at 810 k-points) and 10 s (bands at 2,156 k-points) on 16 vCPUs (AMD EPYC).", "BoltzTraP2, band interpolation and Boltzmann transport, 4 runs (5 atoms, 5 bands): from 4 s (135 irreducible k-points) to 39 s (2,156 irreducible k-points) on 4 vCPUs (AMD EPYC), summing to 55 s.", "Together these used 13 vCPU-minutes."]}}